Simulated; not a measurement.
{"formula": "Ca3Fe6Sn2O16", "space_group": "Pm", "property": "band gap", "method": {"name": "HSE06, without phonons or spin–orbit coupling, but for the values that name the coupling", "program": "dft", "known_error": "In our tests on 44 magnetic insulators of 3d metals, HSE06 missed the measured gap, mostly an edge of absorption, by 0.7 eV on average, and was usually too wide."}, "notes": ["Excitations within a partly filled d shell can absorb light far below this gap.", "That is with the moments along c, and is only an estimate, since a magnet's band edges may be other states in the two methods.", "Coordinates of k are in the reciprocal axes of the conventional cell.", "The remaining notes are on the crystal's structure and ground state.", "r²SCAN+U can choose the wrong magnetic order, or give one to a crystal that really has none."], "values": {"band_gap_eV": 2.5, "gap_type": "direct", "valence_top_at": "zone-boundary point k = (0.5, 0, −0.5)", "conduction_bottom_at": "zone-boundary point k = (0.5, 0, −0.5)", "least_direct_gap_eV": 2.5, "band_gap_with_spin_orbit_eV": 2.5, "sizes_of_the_largest_moments_within_atomic_spheres_μB": {"Fe": 4.03, "O": 0.31}}, "structure": {"cell": {"a": 9.263, "b": 3.077, "c": 10.834, "beta": 90.41}, "sites": [["Ca", "1a", 0, 0, 0], ["Ca", "1a", 0.4966, 0, 0.8161], ["Ca", "1b", 0.5069, 0.5, 0.3109], ["Fe", "1a", 0.3171, 0, 0.0444], ["Fe", "1a", 0.8176, 0, 0.7702], ["Fe", "1b", 0.1576, 0.5, 0.7624], ["Fe", "1b", 0.1839, 0.5, 0.2657], ["Fe", "1b", 0.6661, 0.5, 0.0474], ["Fe", "1b", 0.6969, 0.5, 0.5532], ["Sn", "1a", 0.3267, 0, 0.5524], ["Sn", "1a", 0.8391, 0, 0.267], ["O", "1a", 0.0527, 0, 0.2945], ["O", "1a", 0.1387, 0, 0.6463], ["O", "1a", 0.2293, 0, 0.8769], ["O", "1a", 0.3358, 0, 0.2287], ["O", "1a", 0.5417, 0, 0.4912], ["O", "1a", 0.6356, 0, 0.1822], ["O", "1a", 0.728, 0, 0.9443], ["O", "1a", 0.8161, 0, 0.5941], ["O", "1b", 0.172, 0.5, 0.0807], ["O", "1b", 0.2853, 0.5, 0.4332], ["O", "1b", 0.3757, 0.5, 0.6804], ["O", "1b", 0.4609, 0.5, 0.9954], ["O", "1b", 0.6669, 0.5, 0.7401], ["O", "1b", 0.7678, 0.5, 0.3732], ["O", "1b", 0.8703, 0.5, 0.1334], ["O", "1b", 0.9567, 0.5, 0.8283]], "relaxed_in": "r²SCAN+U (U = 2.5 eV on Fe)", "starting_structure": "a calculated one from the Materials Project"}, "ground_state": {"method": "r²SCAN+U", "program": "dft", "energy_above_hull_meV_per_atom": 68, "band_gap_eV": 1.57, "band_gap_with_spin_orbit_eV": 1.57, "magnetic_order": "ferrimagnetic"}, "notes_on_the_results": {"notes": ["Both edges belong to the spin of the negative moments.", "The conduction bands are as low at the zone-boundary point k = (0.5, 0, 0), to within 0.01 eV.", "Spin–orbit coupling doesn't change the gap in r²SCAN+U on this structure, and so is taken not to change HSE06's."]}, "run_times": {"this_property": ["HSE06 single point with band energies (27 atoms, 24 k-points, bands at 5 k-points, spin-polarised): 83 s on 16 vCPUs (AMD EPYC)."]}}